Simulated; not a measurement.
{"subject": "Diffusion of one P adatom on bare monoclinic HfO₂(-111)", "series": ["Adatoms on bare monoclinic HfO₂(-111), in which the adatom changes", "P adatoms on bare faces of compounds and semiconductors, in which the substrate changes"], "substrate": "The cell has Hf₃₆O₇₂ and one adatom, in 11.87 × 12.09 Å at 114°, and is 24.3 Å high. The slab was cut from the bulk crystal, with 3 trilayers, of which the lowest is held. Its back is bare. Its lattice constants are r²SCAN+rVV10's. The clean slab was relaxed in each semilocal method, also from one random shake, which found nothing lower by over 0.02 eV.", "method": {"r²SCAN+rVV10": "Plane-wave PAW in the DFT code, with a cutoff of 570 eV (the middle of a smooth one), 2 × 2 k-points centred on Γ, Gaussian smearing of 0.01 eV extrapolated to zero, and a dipole correction. Spin is collinear, with a free moment. Each site and saddle is converged to 0.03 eV/Å on DFT's own forces, and each saddle's DFT curvature along its path is negative or nearly zero, unless a doubt says otherwise. Forces had an SCF tolerance of 1e-6 eV an atom, which is looser than the default. Each energy had the default, and the program's search for lower electronic states.", "rev-vdW-DF2": "Converged in the same way in the same cell, with a cutoff of 510 eV. Its points began at r²SCAN+rVV10's, and it had no search of its own for other sites or paths.", "PBEsol": "Converged in the same way in the same cell, with a cutoff of 510 eV. Its points began at r²SCAN+rVV10's, and it had no search of its own for other sites or paths.", "HSE06+D3(BJ)": "Single points on r²SCAN+rVV10's structures, at 510 eV, with the search for lower electronic states. D3 has its published weights, under which its coefficients can jump along a path, so the barriers are HSE06's without it. Only each route's highest saddle was repeated.", "search": "The learned potential PET-MAD-S v1.6.0, corrected to this case's 147 r²SCAN+rVV10 points, proposed the structures. From 31 unlike places it found 10 sites and traced 26 paths between sites. Exchange with the surface's atoms isn't covered. Every energy here is DFT's, but which sites a saddle joins, and the stability of each point in other directions, rest on that corrected potential. One more round let routes stop at minima beneath the surface that lie above the lowest site, and gave no clearly lower route on the corrected potential.", "left_out": "The energies have no zero-point or thermal part, and no spin–orbit coupling. The cell is neutral, and the surface has no defects but those named."}, "known_errors": ["Against 87 measured barriers on flat faces, mostly of metals, r²SCAN+rVV10's median error is 26% (0.08 eV), more often too high than too low, which misses our mark of 20%. Between cases that share an adatom or a substrate and differ by over 0.1 eV, it has the right order in 169 of 186 pairs, with a mean error of 47% of the mean difference. The measurements have errors too, and those of different laboratories sometimes differ severalfold. Only 9 of them aren't on metals (Ge(001), Si(001), TiO2(110), graphene), and there the median error is 31% (0.09 eV), or 26% in PBEsol.", "Against 26 measured adsorption energies of metal atoms, nearly all on metals, r²SCAN+rVV10's median error is 26% (0.53 eV; always guessing the measured median gives 15%), and it binds too strongly in 21. That misses our mark of 10%.", "A harder search from other starts, begun on another potential, was made for 19 random cases of this sort (4 slower ones, on the less symmetric faces above all, had not ended, and may do worse). It changed 1 of 18 barriers by over 0.03 eV (+0.12 eV), and 3 more had a value in only one of the searches. Rearranged structures are only met by chance, and it met one over 0.1 eV below the usual search's lowest in 4 of those cases. In one its lowest site was 0.1 eV (3%) lower.", "Thicker or wider slabs of this sort weren't tried with an adatom."], "meanings": "An adsorption energy is from the clean slab and the free atom, and is negative where the atom binds. A barrier for hopping is the highest saddle on the lowest route that was found from the adatom's lowest site to a copy of it, less that site's energy. A structure counts as rearranged, and not as a site, if an atom of the slab has left its place, or if the adatom lies over 2 Å below where it would touch the slab from above (by covalent radii).", "energies_eV": {"barrier for hopping, in the easiest direction": {"r²SCAN+rVV10": 1.343, "rev-vdW-DF2": 1.169, "PBEsol": 1.162, "HSE06": 1.487}, "barrier for hopping, in any other direction": {"r²SCAN+rVV10": 1.475, "rev-vdW-DF2": 1.247, "PBEsol": 1.165, "HSE06": 1.733}, "adsorption energy": {"r²SCAN+rVV10": -1.984, "rev-vdW-DF2": -1.996, "PBEsol": -2.182, "HSE06+D3(BJ)": -2.142}}, "agreement_between_methods": ["The barrier for hopping spans 0.325 eV among these 4 methods, or 25% of their mean size.", "The adsorption energy spans 0.198 eV among these 4 methods, or 10% of their mean size.", "They agree on the sign of each energy that more than one of them gives."], "rates_per_second": {"about": "At 25, 100, 250 and 400 °C, for crossing one copy of that saddle from the site that its barrier counts from, by transition-state theory with no tunnelling or recrossing. Every method takes r²SCAN+rVV10's prefactors, which treat the adatom alone, on a held slab, as a quantum harmonic oscillator. The prefactors haven't been checked against measurements, and an error of 0.1 eV in a barrier changes a rate 49-fold at 25 °C and 5.6-fold at 400 °C.", "hopping, in the easiest direction": {"prefactor": "5.5e12, 5.3e12, 5.1e12, 5.0e12 (from vibrations of 2.7, 7.0 and 13.4 THz at the site, and 5.8 and 9.0 THz across the saddle)", "r²SCAN+rVV10": "1.1e-10, 3.8e-6, 5.9e-1, 4.4e2", "rev-vdW-DF2": "9.6e-8, 8.6e-4, 2.8e1, 8.8e3", "PBEsol": "1.3e-7, 1.1e-3, 3.2e1, 1.0e4", "HSE06": "4.0e-13, 4.4e-8, 2.4e-2, 3.7e1", "fastest_over_slowest": "3.1e5, 2.5e4, 1.4e3, 2.7e2"}, "hopping, in any other direction": {"prefactor": "4.8e12, 4.6e12, 4.4e12, 4.4e12 (from vibrations of 2.7, 7.0 and 13.4 THz at the site, and 7.4 and 8.0 THz across the saddle)", "r²SCAN+rVV10": "5.6e-13, 5.5e-8, 2.7e-2, 3.9e1", "rev-vdW-DF2": "4.0e-9, 6.6e-5, 4.3e0, 2.0e3", "PBEsol": "9.7e-8, 8.5e-4, 2.6e1, 8.3e3", "HSE06": "2.4e-17, 1.8e-11, 8.9e-5, 4.6e-1", "fastest_over_slowest": "4.0e9, 4.7e7, 3.0e5, 1.8e4"}}, "routes_in_r²SCAN+rVV10": {"barrier for hopping, in the easiest direction": "On the corrected potential the route has 5 moves, of 2.1, 1.9, 0.8, 2.6 and 2.5 Å, and advances by (6.3, 3.7) Å.", "barrier for hopping, in any other direction": "On the corrected potential the route has 4 moves, of 2.1, 1.9, 2.3 and 2.5 Å, and advances by (0.7, 7.3) Å."}, "sites_and_saddles_in_r²SCAN+rVV10": {"lowest site": {"nearest_neighbours_A": "1 O at 1.68, 1 Hf at 2.57", "height_over_the_clean_slab's_outermost_atom_A": 1.48, "most_displaced_atom_of_the_slab": "O, by 0.18 Å", "adatom's_Bader_charge_e": 0.28, "adatom's_Hirshfeld_moment_muB": 0.78, "cell's_moment_muB": 1.0, "highest_filled_and_lowest_empty_level_at_the_sampled_k_points_from_the_vacuum_eV": {"r²SCAN+rVV10": [-4.98, -3.13], "HSE06+D3(BJ)": [-5.33, -2.77]}, "atoms_around_the_adatom_A": "P 0.00 0.00 0.00; O 0.84 -0.37 -1.41; Hf -0.93 0.57 -2.33; O -2.05 -1.42 -2.09; O 0.42 2.15 -2.49; Hf 1.79 -1.25 -3.00; O -2.01 2.44 -1.96; O 0.58 -2.86 -2.54; O 0.10 -0.36 -3.92"}, "saddle of the hop in the easiest direction": {"energy_over_the_lowest_site_eV": 1.343, "nearest_neighbours_A": "1 O at 2.22, 1 O at 2.33, 1 Hf at 2.58, 1 O at 2.73, 1 Hf at 2.99", "height_over_the_clean_slab's_outermost_atom_A": 0.68, "most_displaced_atom_of_the_slab": "O, by 0.37 Å", "adatom's_Bader_charge_e": -0.04, "adatom's_Hirshfeld_moment_muB": 0.67, "cell's_moment_muB": 1.0, "highest_filled_and_lowest_empty_level_at_the_sampled_k_points_from_the_vacuum_eV": {"r²SCAN+rVV10": [-5.5, -3.8], "HSE06+D3(BJ)": [-5.9, -3.49]}, "adatom's_rough_share_of_the_motion_along_the_path": 0.68, "atoms_around_the_adatom_A": "P 0.00 0.00 0.00; O 1.58 1.05 -1.15; O -1.76 -1.38 -0.66; Hf -0.37 1.47 -2.08; O 0.14 -0.55 -2.67; Hf 2.15 -1.04 -1.79; O 0.98 -2.65 -1.20; O -2.35 0.91 -1.97; Hf -0.86 -2.47 -2.17; Hf -3.49 -0.73 -1.59; O -1.46 3.23 -1.75"}, "saddle of the hop in another direction": {"energy_over_the_lowest_site_eV": 1.475, "nearest_neighbours_A": "1 O at 2.11, 1 O at 2.26, 1 O at 2.55, 1 Hf at 2.64, 1 Hf at 2.86, 1 Hf at 2.89", "height_over_the_clean_slab's_outermost_atom_A": 0.51, "most_displaced_atom_of_the_slab": "O, by 0.92 Å, with its neighbours 1 Hf at 2.07, 1 Hf at 2.12, 1 Hf at 2.35 Å", "adatom's_Bader_charge_e": -0.05, "adatom's_Hirshfeld_moment_muB": 0.58, "cell's_moment_muB": 1.0, "highest_filled_and_lowest_empty_level_at_the_sampled_k_points_from_the_vacuum_eV": {"r²SCAN+rVV10": [-5.03, -3.65], "HSE06+D3(BJ)": [-5.44, -3.31]}, "adatom's_rough_share_of_the_motion_along_the_path": 0.61, "atoms_around_the_adatom_A": "P 0.00 0.00 0.00; O -0.49 -1.83 -0.92; O 0.03 2.20 -0.53; O -0.12 0.14 -2.54; Hf -1.98 -0.44 -1.69; Hf 1.21 -1.70 -1.96; Hf 1.25 1.61 -2.04; O -2.63 1.57 -1.11; O 3.10 1.57 -0.99; O 2.43 -0.19 -2.68; O -3.07 -2.16 -1.09; Hf -1.41 3.36 -1.46; O 3.10 -2.18 -1.11; O -0.39 2.83 -3.04"}, "other site 1": {"energy_over_the_lowest_site_eV": 0.235, "nearest_neighbours_A": "1 O at 1.73, 1 Hf at 2.79, 1 O at 2.92, 1 O at 3.14, 1 O at 3.31, 1 Hf at 3.31", "height_over_the_clean_slab's_outermost_atom_A": 0.95, "most_displaced_atom_of_the_slab": "O, by 0.48 Å", "adatom's_Bader_charge_e": 0.17, "adatom's_Hirshfeld_moment_muB": 0.75, "cell's_moment_muB": 1.0, "highest_filled_and_lowest_empty_level_at_the_sampled_k_points_from_the_vacuum_eV": {"r²SCAN+rVV10": [-4.74, -3.38]}, "atoms_around_the_adatom_A": "P 0.00 0.00 0.00; O -0.87 -1.19 -0.91; Hf 0.61 1.54 -2.25; O -1.42 1.01 -2.34; O 1.07 -0.41 -2.92; O 2.64 1.19 -1.59; Hf -2.64 -0.56 -1.93; O 1.91 -2.40 -1.42; Hf 0.13 -2.34 -2.49; Hf 3.11 -0.83 -2.10; O -0.50 3.34 -1.95; O -1.67 -1.55 -3.39; O -3.70 1.29 -1.39"}}, "clean_surface": {"band_edges_on_a_Γ_centred_2x2_mesh_from_the_vacuum_eV": {"r²SCAN+rVV10": [-6.84, -2.36], "HSE06+D3(BJ)": [-7.53, -1.91]}, "the_same_at_the_k_points_of_the_adatom's_runs,_which_can_miss_the_edges": {"r²SCAN+rVV10": [-6.84, -2.36], "HSE06+D3(BJ)": [-7.53, -1.91]}}, "free_atom": {"moment_muB": {"r²SCAN+rVV10": 3.0, "rev-vdW-DF2": 3.0, "PBEsol": 3.0, "HSE06+D3(BJ)": 3.0}}, "run_times": ["r²SCAN+rVV10 relaxation of a clean slab (108 atoms): 314 s on 16 vCPUs (AMD EPYC).", "search for sites and paths on the learned potential PET-MAD-S v1.6.0 (109 atoms): 5,572 s on 16 vCPUs (Intel Xeon).", "r²SCAN+rVV10 single points that steer the search in the DFT code, 29 runs (109 atoms): 375 to 2,224 s each on 16 vCPUs (AMD EPYC, AMD EPYC 9755, Intel Xeon, Intel Xeon 6975P-C).", "search for sites and paths on the learned potential PET-MAD-S v1.6.0, corrected to the DFT points so far, 8 runs (109 atoms): 4,072 to 10,594 s each on 16 vCPUs (AMD EPYC, Intel Xeon).", "r²SCAN+rVV10 points that settle a minimum, and its search for lower states, in the DFT code (109 atoms): 1,023 s on 16 vCPUs (AMD EPYC).", "r²SCAN+rVV10 points that settle a saddle, and its search for lower states, in the DFT code, 5 runs (109 atoms): 2,198 to 12,355 s each on 16 vCPUs (AMD EPYC, Intel Xeon).", "r²SCAN+rVV10 single points that steer the search in the DFT code, 5 runs (109 atoms): 17 to 32 s each on one H100.", "r²SCAN+rVV10 points that settle a saddle, and its search for lower states, in the DFT code, 6 runs (109 atoms): 90 to 206 s each on one H100.", "r²SCAN+rVV10 points that settle a minimum, and its search for lower states, in the DFT code (109 atoms): 84 s on one H100.", "r²SCAN+rVV10 single point of a clean slab, with the search for lower states, in the DFT code (108 atoms): 227 s on 16 vCPUs (AMD EPYC).", "r²SCAN+rVV10 states of a free atom in the DFT code (1 atoms): 82 s on 8 vCPUs (Intel Xeon).", "r²SCAN+rVV10 single point of a clean slab, for its band edges, in the DFT code (108 atoms): 9 s on one H200.", "r²SCAN+rVV10 single points for the adatom's vibrations in the DFT code, 3 runs (109 atoms): 37 to 69 s each on one H100.", "rev-vdW-DF2 relaxation of a clean slab, 2 runs (108 atoms): 100 to 185 s each on 16 vCPUs (AMD EPYC, Intel Xeon 6975P-C).", "rev-vdW-DF2 single point of a clean slab, with the search for lower states, in the DFT code (108 atoms): 292 s on 16 vCPUs (Intel Xeon).", "rev-vdW-DF2 states of a free atom in the DFT code (1 atoms): 55 s on 8 vCPUs (AMD EPYC 9755).", "rev-vdW-DF2 points that settle a minimum, and its search for lower states, in the DFT code, 2 runs (109 atoms): 42 to 50 s each on one H100.", "rev-vdW-DF2 points that settle a saddle, and its search for lower states, in the DFT code, 3 runs (109 atoms): 60 to 95 s each on one H100.", "PBEsol relaxation of a clean slab, 2 runs (108 atoms): 100 to 491 s each on 16 vCPUs (Intel Xeon, Intel Xeon 6975P-C).", "PBEsol single point of a clean slab, with the search for lower states, in the DFT code (108 atoms): 836 s on 16 vCPUs (Intel Xeon).", "PBEsol states of a free atom in the DFT code (1 atoms): 15 s on 8 vCPUs (AMD EPYC).", "PBEsol points that settle a minimum, and its search for lower states, in the DFT code, 2 runs (109 atoms): 36 to 44 s each on one H100.", "PBEsol points that settle a saddle, and its search for lower states, in the DFT code, 3 runs (109 atoms): 47 to 162 s each on one H100.", "HSE06+D3(BJ) single point of a clean slab, with the search for lower states, in the DFT code (108 atoms): 1,748 s on 32 vCPUs (AMD EPYC).", "HSE06+D3(BJ) states of a free atom in the DFT code (1 atoms): 77 s on 8 vCPUs (Intel Xeon).", "HSE06+D3(BJ) single point of a clean slab, for its band edges, in the DFT code (108 atoms): 179 s on 32 vCPUs (AMD EPYC).", "HSE06+D3(BJ) single points, with the search for lower states, in the DFT code (109 atoms): 184 s on one H100."]}